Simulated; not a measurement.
{"material": "amorphous SiO₂/largely crystalline HfO₂ with an oxide layer of 75% Zr and 25% Nb", "family": "dipole layers between amorphous silica and largely crystalline hafnia", "design": {"dopant": "Nb", "codopant": "Zr", "share": 75}, "added_cations_1e14_per_cm2": {"Nb": 1.81, "Zr": 5.44}, "method": "Learned potentials made this structure. NEP89 quenched the two films, and PET-MAD relaxed them, and then, with every mass set to 25 u, melted the middle of the stack at 5000 K, held it at 3200 K for 4.5 ps, cooled it to 1400 K in 9 ps and then to 100 K, and relaxed it. r²SCAN at 500 eV (PAW, Γ point, dipole correction) then relaxed it for up to 12 steps, towards 0.12 eV/Å. Atoms tagged 0 stayed where the potentials put them, and those tagged 2 moved as one body. The undoped stacks' and crystalline oxides' values were calculated beforehand in the DFT code, with the same PAW files. A threshold shift is the vacuum step of a blank, which is the same stack with a layer of HfO₂, less this stack's.", "check_against_measurements": "This method missed its check: for six elements, differences between mean shifts were 0.32 V off, where 0.25 was allowed and predicting no change gives 0.44. That supports a large change's direction, and not its size. The other quantities are unchecked. No measured shift was compared for Nb. No measured shift was compared for Zr.", "limits": "There is no silicon channel, gate metal or fixed charge, and the layer was put at the interface by hand. The potentials have no explicit long-range electrostatics. PET-MAD's energies favour large dipoles more than r²SCAN's do, so it probably exaggerates differences between layers. The slab's free faces can set its gap. The melt's height is fixed by an assumed volume for each oxide, which the added thickness mostly repeats.", "note": "This is one small glass. Its step scatters from glass to glass by 0.6 to 1.2 V, depending on the layer, so only the mean of many is a prediction. A state's shares are as the DFT code divides it among the atoms, and another division would give other shares.", "zero_of_the_shifts": "The blank only adds HfO₂ to HfO₂, which should shift nothing, yet its vacuum step lies 0.26 ± 0.05 V from that of the stack with no layer, for an unknown cause. So the zero of these shifts is unsure by about that much, and those from the blank were mostly more negative than the measured ones. This layer's mean shift is negative from the blank and positive from the stack with no layer, so the calculation doesn't show which way it moves a threshold.", "threshold_shift_of_all_cells_V": {"mean": -0.087, "standard_error": 0.065, "cells": 128, "mean_from_the_stack_with_no_layer": 0.178}, "r2SCAN": {"vacuum_step_hafnia_less_silica_eV": -0.9, "slab_gap_eV": 3.58, "highest_filled_state_shares": {"O": 0.95, "Si": 0.0, "Hf": 0.04, "Zr": 0.0, "Nb": 0.0}, "lowest_empty_state_shares": {"O": 0.32, "Si": 0.01, "Hf": 0.03, "Zr": 0.02, "Nb": 0.62}, "threshold_shift_V": -0.155, "largest_force_left_eV_per_angstrom": 2.148, "dopants": {"Nb": {"effective_coordination_number": 4.54, "oxygen_bond_angstrom": 1.91, "share_of_its_oxygens_on_Si": 0.33, "share_of_its_oxygens_on_Hf": 0.22}, "Zr": {"effective_coordination_number": 5.06, "oxygen_bond_angstrom": 2.068, "share_of_its_oxygens_on_Si": 0.22, "share_of_its_oxygens_on_Hf": 0.48}}, "Si_O_Si_bridges": 44, "oxygens_on_one_Si": 8, "O_O_bonds": 0}, "structure_from_the_learned_potentials": {"cell_angstrom": [10.5, 10.5, 29.0], "elements": "O Si O O O Si Si Si Si O O Si O O Si O O Si O O O Si O O O O O Si Si Si O O O O O Si O Si O Si O O O Si Si O O O Si Si O O Si O Si O O O O O O Si O O Si O O O O O O Si Hf O O Hf O Hf O Hf O O Hf O Hf O O O O O Hf Hf Hf O O Hf O O O Hf O Hf O Hf O O O O Hf Hf Hf Hf O Hf O O O Hf O O O O O Hf O Hf O O O O Hf O O O O Hf O O O O O Hf O O Zr Nb O O O O Zr Zr Zr O O Nb O O O Zr O O O O O Zr O O O", "tags": "0001011010000111101011011110001101000101110000011001111010000110010101112222112111222211111122212211222211112211122221122121221111122111212222111111111111111111111111111", "positions_angstrom": [[9.705, 2.914, 5.114], [5.353, 4.503, 6.525], [2.316, 9.972, 5.639], [6.11, 3.801, 10.464], [0.91, 6.389, 7.454], [9.475, 7.531, 11.736], [5.542, 2.503, 13.842], [0.956, 6.766, 5.855], [1.765, 7.032, 11.502], [6.154, 0.969, 7.72], [7.594, 1.298, 5.552], [10.492, 2.656, 8.264], [0.578, 3.699, 7.169], [7.458, 8.839, 9.972], [4.937, 2.748, 10.845], [1.654, 7.262, 9.897], [1.575, 10.234, 10.448], [9.18, 1.547, 5.891], [5.32, 10.066, 9.906], [6.654, 5.392, 6.145], [0.99, 3.65, 11.421], [1.124, 9.67, 11.931], [1.204, 1.643, 8.642], [6.532, 9.838, 12.358], [4.657, 8.493, 14.418], [5.43, 2.12, 12.267], [9.293, 4.213, 12.803], [7.882, 5.614, 7.151], [3.874, 9.891, 6.175], [2.011, 6.292, 8.64], [0.3, 6.589, 12.08], [6.427, 6.336, 9.772], [5.508, 2.968, 6.008], [2.704, 5.746, 11.82], [10.183, 0.298, 5.541], [0.75, 9.684, 6.104], [4.953, 0.424, 5.473], [7.682, 7.346, 9.432], [9.308, 1.839, 7.489], [2.313, 4.377, 10.93], [9.726, 0.227, 9.6], [3.574, 3.479, 11.254], [0.666, 5.363, 5.032], [6.073, 1.426, 6.155], [3.725, 6.947, 6.338], [9.153, 5.271, 6.306], [5.13, 4.514, 8.146], [2.159, 4.828, 9.363], [10.342, 3.075, 12.441], [10.303, 4.247, 5.848], [4.221, 5.457, 5.88], [9.573, 2.875, 9.615], [0.758, 0.127, 9.088], [7.483, 0.989, 10.47], [6.319, 4.798, 9.235], [3.804, 10.355, 7.739], [9.619, 1.732, 11.845], [2.442, 7.147, 5.402], [4.506, 8.368, 6.1], [0.769, 9.697, 7.737], [0.193, 8.203, 5.638], [6.71, 10.053, 10.76], [6.1, 9.524, 16.36], [7.91, 7.113, 7.801], [4.909, 0.551, 8.689], [2.167, 8.413, 12.202], [7.689, 4.542, 8.372], [4.507, 1.874, 9.554], [3.37, 6.848, 7.934], [1.248, 0.1, 13.23], [9.013, 6.96, 10.281], [9.034, 1.483, 10.359], [0.912, 6.533, 23.529], [0.904, 2.531, 21.961], [0.912, 5.056, 22.145], [4.41, 1.279, 23.542], [9.744, 8.97, 20.335], [2.662, 10.222, 18.492], [2.662, 5.382, 23.962], [0.956, 2.25, 19.857], [4.31, 3.734, 18.35], [7.987, 0.789, 18.178], [6.159, 3.942, 22.435], [6.162, 0.131, 23.968], [0.908, 1.276, 23.541], [7.908, 10.31, 22.147], [6.158, 3.364, 16.733], [2.641, 3.706, 20.295], [2.607, 8.953, 20.167], [0.727, 8.794, 18.258], [5.943, 5.222, 17.896], [4.489, 2.327, 19.838], [7.91, 6.532, 23.532], [4.406, 7.78, 21.954], [0.91, 10.311, 22.14], [9.694, 4.91, 18.621], [2.659, 2.573, 23.916], [7.905, 2.532, 21.956], [2.818, 9.246, 16.704], [9.655, 10.21, 18.733], [6.162, 7.822, 23.909], [7.909, 1.281, 23.54], [4.411, 10.307, 22.153], [2.66, 3.94, 22.44], [0.902, 0.787, 18.356], [0.882, 6.201, 18.106], [10.176, 7.083, 15.475], [5.793, 6.375, 16.335], [6.16, 9.194, 22.437], [9.659, 9.197, 22.426], [6.382, 10.004, 18.454], [2.541, 4.926, 18.593], [8.02, 8.761, 18.411], [4.41, 6.527, 23.537], [2.654, 7.825, 23.907], [9.652, 2.576, 23.918], [7.906, 7.782, 21.947], [0.865, 7.513, 19.855], [9.655, 6.399, 20.057], [9.661, 5.387, 23.959], [4.409, 5.056, 22.146], [9.627, 1.186, 20.121], [9.66, 7.827, 23.897], [4.33, 7.513, 19.865], [4.406, 2.528, 21.956], [2.658, 9.193, 22.432], [2.867, 4.238, 16.453], [2.569, 6.375, 20.111], [1.136, 5.115, 14.17], [6.223, 8.864, 20.285], [7.799, 7.356, 19.832], [9.661, 0.132, 23.957], [6.16, 5.381, 23.96], [9.576, 3.73, 20.287], [4.573, 8.913, 18.403], [7.873, 2.303, 19.75], [2.655, 0.13, 23.96], [5.985, 6.352, 19.761], [7.909, 5.059, 22.144], [0.912, 7.781, 21.943], [6.157, 2.573, 23.911], [9.658, 3.944, 22.441], [6.239, 3.575, 20.232], [4.039, 6.364, 18.096], [1.07, 8.08, 16.332], [0.792, 1.033, 14.915], [0.891, 3.647, 18.398], [8.555, 7.152, 12.988], [2.756, 1.192, 20.03], [6.11, 1.068, 19.806], [4.498, 7.954, 16.417], [2.911, 5.168, 14.706], [5.905, 9.854, 14.319], [2.758, 6.933, 15.591], [8.458, 3.31, 18.001], [8.113, 3.009, 16.005], [9.485, 1.779, 15.715], [7.891, 5.85, 18.3], [8.835, 4.612, 15.62], [4.127, 2.585, 16.456], [0.593, 2.545, 13.771], [2.308, 1.576, 15.779], [5.05, 1.184, 14.727], [4.214, 1.124, 17.918], [0.306, 9.862, 15.708], [9.692, 5.768, 14.041], [10.11, 9.035, 11.759], [7.079, 2.692, 14.338], [4.461, 3.613, 14.386]]}, "structure_after_r2SCAN": {"cell_angstrom": [10.5, 10.5, 29.0], "elements": "O Si O O O Si Si Si Si O O Si O O Si O O Si O O O Si O O O O O Si Si Si O O O O O Si O Si O Si O O O Si Si O O O Si Si O O Si O Si O O O O O O Si O O Si O O O O O O Si Hf O O Hf O Hf O Hf O O Hf O Hf O O O O O Hf Hf Hf O O Hf O O O Hf O Hf O Hf O O O O Hf Hf Hf Hf O Hf O O O Hf O O O O O Hf O Hf O O O O Hf O O O O Hf O O O O O Hf O O Zr Nb O O O O Zr Zr Zr O O Nb O O O Zr O O O O O Zr O O O", "tags": "0001011010000111101011011110001101000101110000011001111010000110010101112222112111222211111122212211222211112211122221122121221111122111212222111111111111111111111111111", "positions_angstrom": [[9.705, 2.914, 5.114], [5.353, 4.503, 6.525], [2.316, 9.972, 5.639], [6.104, 3.793, 10.457], [0.91, 6.389, 7.454], [9.396, 7.62, 11.834], [5.734, 1.972, 13.54], [0.956, 6.766, 5.855], [1.649, 6.931, 11.535], [6.154, 0.969, 7.72], [7.594, 1.298, 5.552], [10.492, 2.656, 8.264], [0.578, 3.699, 7.169], [7.414, 8.982, 9.552], [4.936, 2.701, 10.737], [1.551, 7.162, 9.924], [1.685, 10.062, 10.29], [9.18, 1.547, 5.891], [5.32, 10.164, 9.958], [6.654, 5.392, 6.145], [1.049, 3.554, 11.328], [1.22, 9.583, 11.776], [1.204, 1.643, 8.642], [6.878, 9.651, 12.092], [5.007, 7.862, 13.943], [5.459, 1.788, 11.959], [9.474, 4.077, 12.901], [7.882, 5.614, 7.151], [3.874, 9.891, 6.175], [2.011, 6.292, 8.64], [0.162, 6.586, 12.114], [6.402, 6.357, 9.749], [5.508, 2.968, 6.008], [2.581, 5.648, 11.867], [10.183, 0.298, 5.541], [0.75, 9.684, 6.104], [4.953, 0.424, 5.473], [7.616, 7.417, 9.386], [9.308, 1.839, 7.489], [2.35, 4.329, 10.869], [9.824, 0.253, 9.681], [3.628, 3.471, 11.276], [0.666, 5.363, 5.032], [6.073, 1.426, 6.155], [3.725, 6.947, 6.338], [9.153, 5.271, 6.306], [5.13, 4.514, 8.146], [2.25, 4.808, 9.32], [10.569, 2.984, 12.523], [10.303, 4.247, 5.848], [4.221, 5.457, 5.88], [9.612, 2.902, 9.626], [0.806, 0.12, 9.068], [7.583, 1.059, 10.392], [6.316, 4.804, 9.236], [3.804, 10.355, 7.739], [9.732, 1.707, 11.911], [2.442, 7.147, 5.402], [4.506, 8.368, 6.1], [0.769, 9.697, 7.737], [0.193, 8.203, 5.638], [6.827, 10.107, 10.561], [6.331, 8.849, 15.968], [7.91, 7.113, 7.801], [4.909, 0.551, 8.689], [2.163, 8.308, 12.168], [7.689, 4.542, 8.372], [4.431, 1.926, 9.418], [3.37, 6.848, 7.934], [1.402, 0.19, 12.861], [8.849, 7.107, 10.395], [9.131, 1.525, 10.416], [1.05, 5.916, 23.0], [1.042, 1.914, 21.432], [1.05, 4.439, 21.617], [4.548, 0.662, 23.013], [9.906, 8.343, 19.812], [2.751, 9.58, 17.904], [2.8, 4.765, 23.433], [1.046, 1.622, 19.327], [4.419, 3.025, 17.835], [8.075, 0.152, 17.699], [6.297, 3.325, 21.906], [6.3, -0.486, 23.439], [1.046, 0.659, 23.012], [8.046, 9.692, 21.618], [6.419, 2.73, 16.375], [2.788, 3.072, 19.787], [2.73, 8.354, 19.596], [0.844, 8.196, 17.68], [6.084, 4.547, 17.556], [4.621, 1.642, 19.348], [8.048, 5.915, 23.003], [4.545, 7.163, 21.425], [1.048, 9.694, 21.611], [9.844, 4.3, 18.033], [2.797, 1.956, 23.387], [8.043, 1.915, 21.427], [2.933, 8.427, 16.209], [9.75, 9.555, 18.205], [6.3, 7.205, 23.38], [8.047, 0.664, 23.011], [4.549, 9.69, 21.624], [2.798, 3.323, 21.911], [0.984, 0.169, 17.792], [1.118, 5.625, 17.484], [9.914, 6.953, 15.518], [6.143, 5.76, 15.99], [6.298, 8.577, 21.908], [9.797, 8.58, 21.897], [6.452, 9.401, 18.03], [2.686, 4.297, 18.115], [8.112, 8.136, 17.97], [4.549, 5.91, 23.008], [2.792, 7.208, 23.378], [9.79, 1.959, 23.389], [8.044, 7.165, 21.418], [1.018, 6.93, 19.294], [9.854, 5.784, 19.462], [9.799, 4.77, 23.431], [4.547, 4.439, 21.618], [9.762, 0.529, 19.612], [9.798, 7.21, 23.368], [4.464, 6.87, 19.356], [4.545, 1.911, 21.428], [2.797, 8.576, 21.903], [2.897, 3.544, 16.026], [2.69, 5.764, 19.598], [0.958, 5.362, 14.353], [6.314, 8.242, 19.798], [7.95, 6.714, 19.345], [9.799, -0.485, 23.428], [6.298, 4.764, 23.431], [9.739, 3.11, 19.762], [4.726, 8.216, 17.862], [8.015, 1.653, 19.273], [2.793, -0.487, 23.432], [6.115, 5.734, 19.337], [8.047, 4.442, 21.615], [1.05, 7.164, 21.414], [6.295, 1.956, 23.382], [9.796, 3.327, 21.912], [6.378, 2.982, 19.636], [4.234, 5.644, 17.62], [1.264, 7.264, 15.803], [0.935, 0.55, 14.651], [1.03, 3.043, 17.888], [8.452, 7.29, 13.099], [2.865, 0.57, 19.427], [6.258, 0.438, 19.433], [4.755, 7.235, 15.92], [2.704, 4.421, 14.336], [6.298, 9.188, 13.954], [3.133, 6.16, 15.092], [8.699, 2.588, 17.561], [8.292, 2.524, 15.616], [9.685, 1.213, 15.223], [8.004, 5.146, 17.933], [9.134, 4.15, 15.598], [4.298, 1.908, 16.027], [1.096, 2.554, 13.743], [2.513, 0.892, 15.558], [5.396, 0.589, 14.379], [4.507, 0.377, 17.46], [0.741, 9.291, 14.979], [9.46, 5.695, 14.146], [10.159, 9.059, 11.764], [7.269, 2.338, 13.945], [4.583, 2.984, 14.144]]}, "run_times": ["melt and quench of 2 cells with the learned potential PET-MAD, 64 runs (169 atoms): 2,537 to 5,374 s each on 4 vCPUs (AMD EPYC, Intel Xeon).", "r²SCAN relaxation, 128 runs (169 atoms): 93 to 1,081 s each on 16 vCPUs (AMD EPYC, Intel Xeon).", "HSE06 single point, 4 runs (169 atoms): 486 to 819 s each on 16 vCPUs (AMD EPYC, Intel Xeon)."]}